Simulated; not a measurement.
{"formula": "Sc2S3", "space_group": "C2/m", "property": "effective masses", "method": {"name": "r²SCAN without spin–orbit coupling or phonons, as the bare bands' conductivity masses, averaged over each edge's carriers at 300 K", "program": "The DFT code and BoltzTraP2 26.3.1", "known_error": "In our tests against HSE06 with spin–orbit coupling, r²SCAN's mean masses were 8% off for the electrons of 12 semiconductors and 13% off for the holes of nine, which were mostly too light."}, "notes": ["A carrier's mass is the harmonic mean over directions.", "The distance to the next band is the least at one k-point, among the states within 0.1 eV of the edge.", "Coordinates of k are in the reciprocal axes of the conventional cell.", "The remaining notes are on the crystal's structure and ground state.", "The gap in r²SCAN is typically 20 to 30% too narrow, by our tests."], "structure": {"cell": {"a": 6.404, "b": 11.076, "c": 6.37, "beta": 109.55}, "sites": [["Sc", "2a", 0, 0, 0], ["Sc", "2d", 0, 0.5, 0.5], ["Sc", "4g", 0, 0.3328, 0], ["S", "4i", 0.2622, 0, 0.7556], ["S", "8j", 0.2487, 0.338, 0.7595]], "relaxed_in": "r²SCAN", "starting_structure": "a calculated one from the Materials Project"}, "values": {"electron_mass_mₑ": 0.5, "electron_masses_by_direction_mₑ": {"at 34° from the normal to the bc plane": 0.39, "along b": 0.44, "at 34° from c": 0.84}, "electron_density_of_states_mass_mₑ": 0.87, "effective_density_of_conduction_states_at_300_K_per_cm3": 2e+19, "conduction_bottom_at": "zone-boundary point k = (0, 1, 0)", "distance_to_the_next_conduction_band_eV": 0.62, "hole_mass_mₑ": 0.75, "hole_masses_by_direction_mₑ": {"normal to the ab plane": 0.51, "along a": 0.93, "along b": 1.0}, "hole_density_of_states_mass_mₑ": 0.99, "effective_density_of_valence_states_at_300_K_per_cm3": 2.5e+19, "valence_top_at": "Γ", "distance_to_the_next_valence_band_eV": 0.0}, "ground_state": {"method": "r²SCAN", "program": "dft", "energy_above_hull_meV_per_atom": 0, "magnetic_order": "none"}, "run_times": {"this_property": ["r²SCAN single point with band energies (10 atoms, 36 k-points, bands at 88 k-points): 7 s on 4 vCPUs (AMD EPYC).", "r²SCAN single point with band energies, 4 runs (10 atoms, 36 k-points): from 9 s (bands at 320 k-points) to 12 s (bands at 262 k-points) on 16 vCPUs (AMD EPYC), summing to 42 s.", "BoltzTraP2, band interpolation and Boltzmann transport (10 atoms, 5 bands, 593 irreducible k-points): 7 s on 4 vCPUs (AMD EPYC).", "Together these used 12 vCPU-minutes."]}}